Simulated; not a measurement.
{"formula": "ZnSe", "space_group": "P6_3mc", "property": "orbital make-up of the electronic states", "method": {"name": "r²SCAN, with Löwdin's projections of the states", "program": "our DFT code", "known_error": "In our tests on 61 crystals, our DFT code and VASP agreed within 0.05 eV on a centre and 1 point on a share nine times in ten, but another choice of orbitals often changes a share by 10 to 60% of itself, and typically moves a centre by 0.1 eV, or by 0.3 for an early metal's d and 0.7 for a metal's p."}, "notes": ["Our DFT code projects the states on free atoms' orbitals, made orthogonal by Löwdin's method, and our own script averages over energy, so counts and shares are approximate.", "A shell's centre is the mean energy of the middle 80% of its filled states, over all its element's atoms, and its marks are the means around their 10% and 90% points. Its count includes its share of the bonds, so a formally empty shell has one too.", "In our tests against measurement (in arXiv:1505.05245 and arXiv:2007.11150), r²SCAN put the d states of Zn and Cd 1.6 to 3.2 eV too high.", "Energies are from the valence-band top, and states are counted down to −17 eV. A shell may have gaps between its marks, so its centre is a mean and needn't be a level. Weight in a distant band can pull a mark far out, and the centre too.", "The shares of the highest filled and the lowest empty state are means over any states that are degenerate with them. Those within 0.3 eV can differ, since a flatter band nearby can outweigh that state.", "These states are calculated without spin–orbit coupling, which would split Se 4p.", "The remaining notes are on the crystal's structure and ground state.", "A crystal with this formula and space group has been made, but this one began from another, predicted structure, and needn't have the same arrangement of atoms.", "The gap in r²SCAN is typically 20 to 30% too narrow, by our tests."], "caution": "Some of these results are doubtful; see the notes after them.", "values": {"filled_shells": {"Zn 3d": {"electrons_per_atom": 10.0, "centre_eV": -6.41, "lower_mark_eV": -6.6, "upper_mark_eV": -5.9}, "Se 4p": {"electrons_per_atom": 5.2, "centre_eV": -2.49, "lower_mark_eV": -5.4, "upper_mark_eV": -0.8}}, "shares_within_0.3_eV_of_the_valence_band_top_percent": {"Se 4p": 90, "Zn 3d": 7, "the rest": 3}, "shares_within_0.3_eV_of_the_conduction_band_bottom_percent": {"Se 4p": 7, "the rest": 93}, "shares_of_the_highest_filled_state_percent": {"Se 4p": 91, "Zn 3d": 7, "the rest": 2}, "shares_of_the_lowest_empty_state_percent": {"the rest": 100}}, "structure": {"cell": {"a": 4.005, "c": 32.732}, "sites": [["Zn", "2a", 0, 0, 0], ["Zn", "2a", 0, 0, 0.2003], ["Zn", "2b", "1/3", "2/3", 0.1001], ["Zn", "2b", "1/3", "2/3", 0.4001], ["Zn", "2b", "1/3", "2/3", 0.8002], ["Se", "2a", 0, 0, 0.075], ["Se", "2a", 0, 0, 0.2752], ["Se", "2b", "1/3", "2/3", 0.1752], ["Se", "2b", "1/3", "2/3", 0.475], ["Se", "2b", "1/3", "2/3", 0.8751]], "relaxed_in": "r²SCAN", "starting_structure": "a guess, made by putting other elements into another crystal's structure, and relaxing or resizing it with learned potentials"}, "ground_state": {"method": "r²SCAN", "program": "our DFT code", "energy_above_hull_meV_per_atom": 0, "magnetic_order": "none"}, "notes_on_the_results": {"notes": ["The rest of the states lies in shells that aren't named, such as most elements' outer s, or in no orbital, as between the atoms. At the conduction-band bottom it is so large that the named shells are a poor description. Most metals' empty p shells aren't projected on, so their neighbours' counts and shares take in part of that weight."]}, "run_times": {"this_property": ["Our DFT code, r²SCAN single point with density of states (20 atoms, 147 k-points, 768-point k-mesh for the density of states): 70 s on 16 vCPUs (AMD EPYC)."]}}